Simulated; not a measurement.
{"formula": "BaAg2", "space_group": "I4_1/amd", "property": "Bader charges", "method": {"name": "r²SCAN, with Bader's analysis of the density", "program": "our DFT code", "known_error": "In our tests on over 100 crystals, our DFT code's and VASP's mean charges of an element differed by 0.01 e in the median, and by about 0.3 e at most, in perchlorates, where our DFT code's match a calculation with all the electrons."}, "notes": ["A Bader charge is not an oxidation state: in a salt it's usually smaller, and in an alloy it also counts how the atoms share the space.", "Our own script averages the atoms' charges, and gives any maximum of the density on a bond between two like atoms of a non-metal or metalloid to those atoms.", "Electrons between the atoms, as in an electride, count as an atom's unless the density has a maximum there."], "caution": "The crystal's structure or ground state is in some doubt; see the notes after the results.", "values": {"mean_charges_e": {"Ba": 1.28, "Ag": -0.64}, "mean_basin_volumes_Å3": {"Ba": 29.8, "Ag": 30.5}}, "structure": {"origin_choice": 2, "cell": {"a": 4.617, "c": 17.044}, "sites": [["Ba", "4a", 0, 0.75, 0.125], ["Ag", "8e", 0, 0.25, 0.2941]], "relaxed_in": "r²SCAN", "starting_structure": "a calculated one from the Alexandria database"}, "ground_state": {"method": "r²SCAN", "program": "our DFT code", "energy_above_hull_meV_per_atom": 19, "magnetic_order": "none"}, "notes_on_the_results": {"notes": ["The remaining notes are on the crystal's structure and ground state.", "The crystal lies 19 meV per atom above another structure of this formula, one from the Materials Project in space group P6/mmm.", "Another structure of this formula, a measured one (COD 2009180) in space group Imma, lies 12 meV per atom below the crystal."]}, "run_times": {"this_property": ["Our DFT code, r²SCAN single point with Bader charges (6 atoms, 512 k-points): 24 s on 4 vCPUs (Intel Xeon)."]}}